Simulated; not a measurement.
{"guest": "As", "face": "RuAl(110)", "about": "As in place of Ru, from the face inwards. That bears on whether it gathers at the face of a growing film of RuAl, or is buried in it. The face was cut from the crystal with a = 2.99 Å, with Al and Ru outermost. In r²SCAN+rVV10 a thinner clean slab has a lower magnetic state, which isn't used.", "method": "Plane-wave PAW DFT in VASP 6.6.1, with its usual datasets at 450 eV. rev-vdW-DF2 made the structures, from the proposals of the learned potential PET-MAD. RPBE, BEEF-vdW and r²SCAN+rVV10 are single points on those, with all lengths scaled to each one's own lattice. The face is an ideal one, in a small cell with no other defect, and energies are electronic unless they say otherwise. The slab is Al36Ru36, 10.6 Å thick with its lowest 24 atoms held, in a cell of 0.76 nm² by 24.1 Å. Its k-mesh is 3×3 for structures and 4×4 shifted for energies, which are extrapolated from a Gaussian smearing of 0.2 eV, and have a dipole correction. The slab's runs have no spin, and each state was tested for a magnet from one start in rev-vdW-DF2. Against rev-vdW-DF2's, lengths are +1.0% in RPBE, +0.6% in BEEF-vdW, -0.4% in r²SCAN+rVV10. The guest is counted from AsH3 less 3/2 H2, in the gas, and the atom that it replaces from solid Ru, which needn't be in equilibrium with this compound.", "search": "One Ru atom was replaced in each of 3 of its planes. At each site, PET-MAD relaxed 32 starts up to 1.5 Å off the site, and DFT the lowest one or two that stayed within 2.4 Å of it and left the other atoms on theirs. Any structure in which whole planes of the film had slid was set aside, even if lower, since these values are for the unfaulted film. The guest may be lower between the atoms, on top of the face, or where a neighbour has filled the site, none of which is sought here, and nor is any barrier.", "known_errors": ["Our check against measurements, mostly quoted ones, had only lone atoms in pure metals, with no halogen and only two on a lattice site. It added the interstitials' zero-point energies. For the deepest H's energy against the enthalpy of solution in the bulk, in 14 cases (H), rev-vdW-DF2 was off by a mean 0.11 eV (24% of their mean size), and by 21% in the changes between them, which met our mark. The first figure is 42% in RPBE, 52% in BEEF-vdW and 23% in r²SCAN+rVV10. For the face's state against the deepest, beside the enthalpy of segregation, in 15 cases (C, S, Si and H), rev-vdW-DF2 was off by a mean 0.29 eV (23% of their mean size), and by 56% in the changes between them, which missed our mark. The first figure is 25% in RPBE, 25% in BEEF-vdW and 30% in r²SCAN+rVV10. Those on a lattice site were off by 0.70 eV (50%) and 0.75 eV (79%), against measurements that we had marked beforehand as weak.", "In random samples, the differences between a case's states and tops moved by a mean 0.01 eV (1% of their mean size) and at most 0.10 eV, in 174 cases, with two more k-points each way in rev-vdW-DF2. Lone atoms' formation energies then moved by a mean 0.01 eV (1% of their mean size) and at most 0.14 eV, in 171 cases. The Bader charges' grid wasn't tested.", "Our DFT code, a second code with its own datasets, differed on the energies between states and tops by a mean 0.02 eV (1% of their mean size) and at most 0.14 eV, in 122 cases, and in r²SCAN+rVV10 by a mean 0.02 eV (1% of their mean size) and at most 0.15 eV, in 122 cases. It didn't repeat the formation energies.", "On lattice sites, a larger slab moved those differences in rev-vdW-DF2 by a mean 0.11 eV (13% of their mean size) and at most 0.53 eV, in 18 cases, and the formation energies by a mean 0.09 eV (5% of their mean size) and at most 0.59 eV, in 20 cases.", "Between the atoms, a larger slab moved those differences in rev-vdW-DF2 by a mean 0.08 eV (4% of their mean size) and at most 0.37 eV, in 9 cases, and the formation energies by a mean 0.05 eV (4% of their mean size) and at most 0.20 eV, in 9 cases.", "With three times the starts, on the same potential, 1 of 119 states and 1 of 15 tops were new or over 0.05 eV lower."], "sites": [{"site_under_the_outermost_atoms_Å": 0.0, "the_guest_lies": "in the site", "formation_energy_eV": {"rev-vdW-DF2": -1.71, "RPBE": -1.06, "BEEF-vdW": -1.36, "r²SCAN+rVV10": -1.59, "range": "0.65 eV, 45% of their mean size", "signs": "agree"}, "energy_over_that_at_4.2_Å_eV": {"rev-vdW-DF2": -2.15, "RPBE": -2.01, "BEEF-vdW": -2.03, "r²SCAN+rVV10": -2.25, "range": "0.24 eV, 11% of their mean size", "signs": "agree"}, "in_rev-vdW-DF2": {"move_off_the_site_Å": 0.05, "height_over_the_clean_face's_outermost_atoms_Å": 0.03, "nearest_neighbours_Å": {"Al": [2.71, 2.71, 2.74, 2.75, 2.77, 2.77], "Ru": [2.91, 2.91, 2.92, 2.93]}, "bader_charge_e": -0.95, "largest_move_of_a_film_atom_Å": 0.18, "it_and_its_neighbours_Å": "As 0.00 0.00 0.03; Al 1.54 2.23 0.00; Al -1.55 -2.23 0.00; Al 0.52 -1.48 -2.22; Al -0.53 1.48 -2.22; Al 2.67 -0.72 0.02; Al -2.67 0.72 0.02; Ru 1.93 0.68 -2.04; Ru -1.93 -0.68 -2.04; Ru 0.99 -2.75 0.00; Ru -1.00 2.75 0.00"}}, {"site_under_the_outermost_atoms_Å": 2.1, "the_guest_lies": "in the site", "formation_energy_eV": {"rev-vdW-DF2": -0.16, "RPBE": 0.48, "BEEF-vdW": 0.2, "r²SCAN+rVV10": 0.22, "range": "0.64 eV, 242% of their mean size", "signs": "differ"}, "energy_over_that_at_4.2_Å_eV": {"rev-vdW-DF2": -0.61, "RPBE": -0.47, "BEEF-vdW": -0.46, "r²SCAN+rVV10": -0.44, "range": "0.17 eV, 34% of their mean size", "signs": "agree"}, "in_rev-vdW-DF2": {"move_off_the_site_Å": 0.32, "height_over_the_clean_face's_outermost_atoms_Å": -1.83, "nearest_neighbours_Å": {"Ru": [2.52, 2.53, 2.76], "Al": [2.66, 2.69, 2.75, 2.78, 2.8, 2.83, 2.86, 2.94]}, "bader_charge_e": -0.62, "largest_move_of_a_film_atom_Å": 0.51, "it_and_its_neighbours_Å": "As 0.00 0.00 -1.83; Ru -1.80 -0.48 -0.13; Ru 1.73 0.72 -0.12; Al -1.59 -2.12 -2.11; Al 2.60 -0.63 -2.12; Al 1.45 2.32 -2.12; Ru 0.92 -2.59 -2.08; Al 0.52 -1.55 0.42; Al -2.64 0.90 -2.12; Al 0.47 -1.31 -4.29; Al -0.60 1.79 0.32; Al -0.56 1.57 -4.25"}}, {"site_under_the_outermost_atoms_Å": 4.2, "the_guest_lies": "in the site", "formation_energy_eV": {"rev-vdW-DF2": 0.45, "RPBE": 0.95, "BEEF-vdW": 0.66, "r²SCAN+rVV10": 0.65, "range": "0.50 eV, 74% of their mean size", "signs": "agree"}, "in_rev-vdW-DF2": {"move_off_the_site_Å": 0.21, "height_over_the_clean_face's_outermost_atoms_Å": -4.01, "nearest_neighbours_Å": {"Al": [2.65, 2.67, 2.7, 2.72, 2.74, 2.76, 2.83, 2.86], "Ru": [2.73, 2.73, 2.92, 3.0, 3.12, 3.12]}, "bader_charge_e": -0.92, "largest_move_of_a_film_atom_Å": 0.26, "it_and_its_neighbours_Å": "As 0.00 0.00 -4.01; Al 0.54 -1.53 -1.91; Al -0.55 1.58 -1.93; Al -1.55 -2.20 -4.21; Al 1.52 2.25 -4.21; Ru -1.91 -0.64 -2.17; Ru 1.89 0.69 -2.17; Al 2.63 -0.73 -4.22; Al -2.64 0.79 -4.22; Al 0.51 -1.42 -6.41; Al -0.52 1.48 -6.40; Ru 0.98 -2.75 -4.19; Ru -1.00 2.83 -4.19; Ru -1.99 -0.68 -6.31; Ru 1.98 0.73 -6.31"}}], "run_times": ["rev-vdW-DF2 single points on a crystal at several volumes in VASP, 2 runs (2 atoms): 370 to 379 s each on 16 vCPUs (AMD EPYC).", "RPBE single points on a crystal at several volumes in VASP, 2 runs (2 atoms): 29 to 45 s each on 16 vCPUs (AMD EPYC).", "BEEF-vdW single points on a crystal at several volumes in VASP, 2 runs (2 atoms): 378 to 384 s each on 16 vCPUs (AMD EPYC).", "r²SCAN+rVV10 single points on a crystal at several volumes in VASP, 2 runs (2 atoms): 96 to 132 s each on 16 vCPUs (AMD EPYC).", "a search with the learned potential PET-MAD, 4 runs (72 atoms): 50 to 87 s each on 16 vCPUs (AMD EPYC).", "rev-vdW-DF2 relaxation of a slab in VASP, with the learned potential PET-MAD choosing the steps, 6 runs (72 atoms): 670 to 2,301 s each on 16 vCPUs (AMD EPYC, Intel Xeon).", "rev-vdW-DF2 single point on a slab in VASP, with Bader's charges by critic2, 4 runs (72 atoms): 677 to 1,088 s each on 16 vCPUs (AMD EPYC, Intel Xeon).", "RPBE, BEEF-vdW and r²SCAN+rVV10 single points on a slab in VASP, 4 runs (72 atoms): 2,503 to 4,762 s each on 16 vCPUs (AMD EPYC, Intel Xeon).", "rev-vdW-DF2 test for spin in VASP, 4 runs (72 atoms): 1,285 to 2,730 s each on 16 vCPUs (AMD EPYC, Intel Xeon).", "rev-vdW-DF2 relaxation of a molecule, and its single points in four functionals, in VASP, 2 runs (2 to 4 atoms): 132 to 254 s each on 16 vCPUs (AMD EPYC)."]}